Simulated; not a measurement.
{"formula": "RbNpO2(CO3)", "space_group": "Pmn2_1", "property": "relaxed structure and formation energy", "method": {"name": "r²SCAN+U (U = 1 eV on Np)", "program": "dft", "known_error": "On 18 oxides and halides of Np and Pu in our tests, each left out of the fit of its elements' energies, it missed measured formation enthalpies by 0.04 eV per atom on average, but, partly against estimated enthalpies, it put some halides 0.05 to 0.27 too low."}, "notes": ["The values with spin–orbit coupling rest on a further run, with no atom moved and the spins started along c. All the others leave it out.", "The hull is built from a list of measured and predicted phases of these elements, in the same method. Most of those were relaxed by a learned potential and then loosely by DFT, which in a few left the potential's cell as it was.", "The energies of the metals with a U, and of O₂, F₂ and Cl₂, each have a shift that is fitted to measured formation enthalpies.", "A label such as O1 counts that element's sites, in the structure's order.", "The formation energy is relative to bcc Rb, Np's fitted energy, graphite and O₂'s fitted energy.", "Our list of phases has no other structure of this formula, so none was compared.", "The moments on neptunium are the spins alone, without the orbital moment, which opposes the spin and is usually as large or larger. The real moments on neptunium, and their order, may be quite different, or they may vanish.", "Neptunium has no stable isotope, so this crystal is radioactive.", "The formation energy isn't corrected for spin–orbit coupling.", "In our tests on NpO₂ and PuO₂, the gap in r²SCAN+U was 0.9 to 1.4 eV too narrow (against the measured gaps in McCleskey et al., J. Appl. Phys. 113, 013515, 2013).", "r²SCAN+U can choose the wrong magnetic order, or give one to a crystal that really has none."], "caution": "Some of these results are doubtful; see the notes after them.", "values": {"formation_energy_eV_per_atom": -2.515, "energy_above_hull_meV_per_atom": 0, "band_gap_eV": 2.63, "gap_is_direct": true, "least_direct_gap_eV": 2.63, "density_g_per_cm3": 4.84, "volume_Å3_per_atom": 17.78, "magnetic_order": "ferromagnetic", "kind_of_order_is_decided_in_this_method": false, "net_moment_μB_per_formula_unit": 2.0, "band_gap_with_spin_orbit_eV": 2.56, "dimensions_of_bonding": 3, "is_polar": true, "nearest_neighbours_Å": {"C–O": 1.28, "Np–O": 1.83, "Rb–O": 2.82}, "neighbours": {"Rb": "7 O at 2.82 to 3.35 Å [2 more O at 3.80 Å]", "Np": "8 O (2 at 1.83 and 6 at 2.50 to 2.61 Å, the nearest two 180° apart) [distorted NpO₈ hexagonal bipyramid]", "C": "3 O (2 at 1.28 and 1 at 1.30 Å)", "O1 and O4": "1 C at 1.28 to 1.30 Å, 2 Np at 2.50 to 2.61 Å and 1 Rb at 3.15 to 3.35 Å", "O2 and O3": "1 Np at 1.83 Å and 2 Rb at 2.82 to 2.90 Å"}, "shortest_distances_of_other_pairs_Å": {"Rb–C": 3.33}, "lowest_mixture_of_other_formulas": [{"formula": "Rb2C2O5", "space_group": "P2_1", "share_of_atoms": 0.562, "formation_energy_eV_per_atom": -1.837, "structure_is_from": "our own calculations"}, {"formula": "Np2O5", "space_group": "C2/c", "share_of_atoms": 0.438, "formation_energy_eV_per_atom": -3.232, "structure_is_from": "the Materials Project"}], "energy_above_that_mixture_meV_per_atom": -68}, "structure": {"cell": {"a": 4.937, "b": 4.413, "c": 13.061}, "sites": [["Rb", "2a", 0, 0.1143, 0], ["Np", "2a", 0, 0.6292, 0.275], ["C", "2a", 0, 0.7485, 0.7769], ["O", "2a", 0, 0.4568, 0.7882], ["O", "2a", 0, 0.6124, 0.135], ["O", "2a", 0, 0.6476, 0.4149], ["O", "4b", 0.2305, 0.8793, 0.7724]], "relaxed_in": "r²SCAN+U (U = 1 eV on Np)", "before_relaxation": {"source": "a guess, made by putting other elements into another crystal's structure, and relaxing or resizing it with learned potentials", "space_group": "Pmn2_1", "cell": {"a": 4.958, "b": 4.442, "c": 13.597}, "sites": [["Rb", "2a", 0, 0.1865, 0], ["Np", "2a", 0, 0.695, 0.264], ["C", "2a", 0, 0.684, 0.7643], ["O", "2a", 0, 0.3917, 0.7748], ["O", "2a", 0, 0.6883, 0.1283], ["O", "2a", 0, 0.7049, 0.3995], ["O", "4b", 0.2309, 0.813, 0.7595]]}}, "notes_on_the_results": {"notes": ["DFT reaches this structure both by itself and after a learned potential has taken the relaxation's first steps. No distortion of lower symmetry was looked for, except any that an order of spins or orbitals brings, so the crystal may be unstable against one.", "The lowest orders that were compared lie within 1 meV per magnetic atom of each other, so in this method the crystal would order only below about 10 K, if at all, unless other pairs of spins couple more strongly.", "Through its 8 O, Np shares edges with 2 Np and 2 C, and corners with 2 Np and 2 C. Through its 3 O, C shares edges with 2 Np, and corners with 2 Np. That count leaves out Rb.", "The magnetic order is undecided, since the lowest states are too close to rank with confidence.", "Occupations of the f shells' natural orbitals, out of 1 for each spin, with U = 1 eV on Np: Np, majority 1.00 × 2, 0.56, 0.22, 0.21, 0.05, 0.01 and minority 0.47, 0.17 × 2, 0.05, 0.01 × 3. These 5f orbitals are found without spin–orbit coupling, which would mix them, so the real states are combinations of them.", "The electrons with a U may settle in several states, and this is the lowest that a search found in this cell.", "The band gap is direct, at the zone-boundary point k = (0, 0.5, 0). Both edges of the gap belong to the majority spin. Here k is in the reciprocal axes of the conventional cell."]}, "run_times": {"relaxation_and_ground_state": ["The learned potential PET-OMat, first guess at the structure, which DFT may not use (16 atoms): 12 s on 4 vCPUs (Intel Xeon).", "r²SCAN+U single point, 11 runs (16 atoms): from 24 s (40 k-points, light settings) to 2.2 min (32 k-points, spin-polarised) on 4 vCPUs (Intel Xeon), summing to 12 min.", "r²SCAN+U single point, 10 runs (spin-polarised): from 19 s (32 atoms, 24 k-points, light settings) to 76 s (16 atoms, 168 k-points) on 16 vCPUs (Intel Xeon), summing to 7.5 min.", "r²SCAN+U search for the lowest filling of the orbitals, 3 runs (16 atoms, 12 k-points, spin-polarised, light settings): 20 to 78 s each on 4 vCPUs (Intel Xeon), summing to 2.4 min.", "r²SCAN+U relaxation (16 atoms, 32 k-points, spin-polarised, 10 steps): 2.6 min on 16 vCPUs (Intel Xeon).", "r²SCAN+U relaxation (16 atoms, 18 k-points, spin-polarised, 11 steps): 8.2 min on 4 vCPUs (Intel Xeon).", "r²SCAN+U single point with band energies, 3 runs (16 atoms, 168 k-points, spin-polarised): from 50 s (bands at 22 k-points) to 1.8 min (bands at 71 k-points) on 16 vCPUs (Intel Xeon), summing to 3.6 min.", "r²SCAN+U single point with band energies (16 atoms, 24 k-points, bands at 15 k-points, spin-polarised): 70 s on 4 vCPUs (Intel Xeon).", "r²SCAN+U+SOC single point with band energies (16 atoms, 24 k-points, bands at 15 k-points): 91 s on 16 vCPUs (Intel Xeon).", "Together these used 5.7 vCPU-hours."]}}